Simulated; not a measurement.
{"formula": "CdTe", "space_group": "F-43m", "property": "relaxed structure and ground state", "method": {"name": "r²SCAN", "program": "ABINIT 10.8.3", "in_general": "The crystal is relaxed with density functional theory in ABINIT, a plane-wave PAW code, using r²SCAN, a meta-GGA functional, with spin. DFT starts from a learned potential's guess (PET-MAD or PET-OMat) where that lies near the starting structure, and from the starting structure too where the guess goes far. A few collinear magnetic orders are tried wherever a moment survives, and the relaxation keeps the starting symmetry unless such an order lowers it. All this is at 0 K, for perfectly ordered crystals, without zero-point energy, spin–orbit coupling, a Hubbard U or long-range dispersion forces. ABINIT's PAW files are the JTH set, which was made with PBE.", "caveats": ["Spin–orbit coupling, which is left out, may narrow this gap. In our tests on 257 tellurides, pooled over methods from PBE and r²SCAN to hybrids and G₀W₀, it took 0.2 eV off the gap in the median, and up to 0.6."]}, "structure": {"cell": {"a": 6.561}, "sites": [["Cd", "4a", 0, 0, 0], ["Te", "4c", 0.25, 0.25, 0.25]], "relaxed_in": "r²SCAN", "starting_structure": "a measured one from the Crystallography Open Database", "before_relaxation": {"space_group": "F-43m", "cell": {"a": 6.48}, "sites": [["Cd", "4a", 0, 0, 0], ["Te", "4c", 0.25, 0.25, 0.25]]}}, "values": {"volume_Å3_per_atom": 35.3, "density_g_per_cm3": 5.64, "formation_energy_eV_per_atom": -0.57, "band_gap_eV": 1.15, "least_direct_gap_eV": 1.15, "magnetic_order": "none"}, "measured": ["Measured at an unlisted temperature: a = 6.480 Å (Wyckoff, Crystal Structures, volume 1, 1963; COD 9008840). The relaxed volume is 3.8% larger."], "notes_on_the_results": {"notes": ["Relaxed CdTe: space group F-43m, 2 atoms in the primitive cell, 35.30 Å³ per atom, 5.64 g/cm³", "Neighbours: Cd has 4 Te at 2.84 Å [CdTe₄ tetrahedron]. Te has 4 Cd at 2.84 Å.", "Formation energy: −0.570 eV per atom, from hcp Cd (space group P6_3/mmc) and trigonal Te (space group P3_121).", "Magnetism: no moments survive from a start with parallel spins.", "Band gap (r²SCAN): 1.15 eV, direct, at Γ. Spin–orbit coupling, which is left out, may narrow this gap. In our tests on 257 tellurides, pooled over methods from PBE and r²SCAN to hybrids and G₀W₀, it took 0.2 eV off the gap in the median, and up to 0.6."]}, "run_times": {"this_calculation": ["ABINIT, r²SCAN single point (2 atoms, 4×4×4 k-mesh, spin-polarised, light settings): 28 s on 16 vCPUs (Intel Xeon).", "The learned potential PET-OMat, finite-difference Hessian to precondition DFT's relaxation, 2 runs (2 atoms): 8 s each on 4 vCPUs (Intel Xeon).", "ABINIT, r²SCAN relaxation, 2 runs (2 atoms, 3 steps): 52 s (4×4×4 k-mesh) and 89 s (7×7×7 k-mesh) on 16 vCPUs (Intel Xeon).", "ABINIT, r²SCAN single point with band energies (2 atoms, 5×5×5 k-mesh, bands at 49 k-points): 33 s on 16 vCPUs (Intel Xeon).", "Together these used 55 vCPU-minutes."]}}